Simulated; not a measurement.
{"formula": "WO3", "space_group": "Pbcm", "property": "surface energy and band edges", "of": {"face": "(1 0 1)", "termination": "half a plane of O, with W at 0.17 Å beneath it as cut"}, "method": {"name": "r²SCAN on a slab", "program": "dft"}, "notes": ["The cut leaves half of one plane on each side, and a face that ends in a whole plane can have very different values.", "The cut breaks 12.3 W–O (1.89 to 2.12 Å) bonds per nm², for the two new faces together.", "The slab is bare and stoichiometric. A learned potential (PET-OMat) chose its cut and starting positions, from which r²SCAN relaxed it, with its middle held.", "The values leave out spin–orbit coupling.", "The remaining notes are on the crystal's structure and ground state.", "A real form can lie above another if it is made at high pressure or temperature. DFT can also misrank two forms, as r²SCAN puts rutile above anatase, and hcp Co above bcc.", "The gap in r²SCAN is typically 20 to 30% too narrow, by our tests."], "caution": "Some of these results are doubtful; see the notes after them.", "values": {"surface_energy_J_per_m2": null, "ionisation_energy_eV": null, "electron_affinity_eV": null}, "structure": {"cell": {"a": 3.874, "b": 7.728, "c": 7.461}, "sites": [["W", "4d", 0.0495, 0.2182, 0.25], ["O", "4c", 0.9957, 0.25, 0], ["O", "4d", 0.005, 0.9905, 0.25], ["O", "4d", 0.4958, 0.7374, 0.25]], "relaxed_in": "r²SCAN", "starting_structure": "a calculated one from the Materials Project", "slab": {"atoms": 96, "thickness_A": 20.6, "surface_cell": {"a": 7.73, "b": 8.41, "gamma": 90.0}}}, "ground_state": {"method": "r²SCAN", "program": "dft", "energy_above_hull_meV_per_atom": 7, "magnetic_order": "none"}, "notes_on_the_results": {"notes": ["More than 3.5 Å below the face, neighbouring atoms move 0.6 Å against each other as the slab relaxes, so it may no longer be a piece of this crystal. So its figures are unreliable, and none is given as a value.", "The remaining notes are on the crystal's structure and ground state.", "The crystal's relaxation began in space group P2_1/c with 16 atoms in the primitive cell, and ended within 0.03 Å of the higher symmetry of space group Pbcm.", "The crystal lies 7 meV per atom above another structure of this formula, a measured one (COD 2106293) in space group P-1."], "on_the_method": {"known_error": "None applies, since it gives no value."}}, "run_times": {"this_property": ["The learned potential PET-OMat, first guess at the structure, which DFT may not use (16 atoms): 10 s on 4 vCPUs (AMD EPYC).", "The learned potential PET-OMat, screening and relaxations of candidate slabs, 4 runs (at most 128 atoms): from 2.6 min (1 face) to 9.3 min (12 faces) on 16 vCPUs (AMD EPYC), summing to 19 min.", "r²SCAN relaxation in a fixed cell, 8 runs (cell with vacuum): from 21 s (32 atoms, 15 k-points, 7 steps) to 1.7 min (96 atoms, 6 k-points, 8 steps) on 16 vCPUs, summing to 6.8 min.", "r²SCAN single point, 10 runs (cell with vacuum): from 9 s (32 atoms, 18 k-points) to 44 s (96 atoms, 9 k-points) on 16 vCPUs, summing to 4.3 min.", "r²SCAN single point, 5 runs: from 9 s (16 atoms, 63 k-points) to 23 s (32 atoms, 8 k-points, cell with vacuum) on 4 vCPUs (AMD EPYC), summing to 76 s.", "r²SCAN single point with band energies, 4 runs (cell with vacuum): from 46 s (48 atoms, 18 k-points, bands at 35 k-points) to 86 s (96 atoms, 9 k-points, bands at 16 k-points) on 16 vCPUs (AMD EPYC), summing to 4.5 min.", "r²SCAN single point with band energies, 2 runs (16 atoms, bands at 1 k-point): 7 s (54 k-points) and 8 s (45 k-points) on 4 vCPUs (AMD EPYC).", "HSE06 single point (16 atoms, 54 k-points): 20 s on 16 vCPUs (AMD EPYC).", "HSE06 single point, 3 runs (cell with vacuum): from 4.5 min (32 atoms, 8 k-points) to 22 min (64 atoms, 4 k-points) on 16 vCPUs, summing to 44 min.", "Together these used 21 vCPU-hours.", "These runs were for 4 cuts of its faces together."]}}